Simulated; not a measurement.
{"formula": "Mg2CoGa3", "space_group": "Cmcm", "property": "magnetic ground state among collinear orders", "method": {"name": "r²SCAN", "program": "dft", "known_error": "On metals of V to Ni other than oxides and halides in our tests, it told rightly whether a magnet has a net moment or is an antiferromagnet in 82 of 96, made strong magnets' net moments 14% too large on average, and gave moments to 13 of 22 that have no magnetic order. Its competing phases and elements may have used any of our builds. Put on one zero, their energies agreed within 0.13 meV per atom in nine of ten, but about one magnetic run in fifty ended in another state."}, "notes": ["The moments are spins alone, and a site's is that within a sphere whose radius is about 0.4 of its atom's shortest bond.", "r²SCAN puts the magnetic metals Cr, Fe and Co too low in energy beside many of their compounds, so one that has been made can seem unstable, most of all where that element is among its competing phases.", "Plain r²SCAN's moments in the antiferromagnetic metals that we tested were about right where the measured ones are large, but 1 to 2 μB too high where those are about 2 μB or less. Plain r²SCAN also gives moments, small or large, to many metals that have no magnetic order."], "caution": "Some of these results are doubtful; see the notes after them.", "values": {"magnetic_order": "antiferromagnetic", "kind_of_order_is_decided_in_this_method": false, "net_moment_μB_per_formula_unit": 0.0, "site_moments_μB": {"Co": [0.77, -0.77]}, "list_of_orders": [{"order": "the ground state's order (spins opposed in 1/6 of the Co–Co pairs at 5.00 Å and half at 5.16 Å)", "energy_meV_per_magnetic_atom": -4.1}, {"order": "parallel spins (0.5 μB on Co)", "energy_meV_per_magnetic_atom": 0}, {"order": "spins opposed in 2/3 of the Co–Co pairs at 5.00 Å and half at 5.16 Å (0.5 μB on Co)", "energy_meV_per_magnetic_atom": 2.4}, {"order": "spins opposed in 1/3 of the Co–Co pairs at 5.00 Å and half at 5.16 Å (0.3 μB on Co)", "energy_meV_per_magnetic_atom": 4.8}]}, "structure": {"cell": {"a": 5.258, "b": 8.531, "c": 8.369}, "sites": [["Mg", "8f", 0, 0.3281, 0.0656], ["Co", "4c", 0, 0.839, 0.25], ["Ga", "4a", 0, 0, 0], ["Ga", "8g", 0.2393, 0.5916, 0.25]], "relaxed_in": "r²SCAN", "starting_structure": "a calculated one, made by putting other elements into a structure from the Materials Project or the Crystallography Open Database and relaxing it with the learned potential PET-OMat"}, "ground_state": {"method": "r²SCAN", "program": "dft", "energy_above_hull_meV_per_atom": 27}, "notes_on_the_results": {"notes": ["By their coarse meshes of k-points, the list's energies can be several meV off.", "The magnetic order is undecided, since the lowest states are too close to rank with confidence. One of them has a net moment of 0.5 μB per formula unit, and the values are for another. Spins are opposed in 1/6 of the Co–Co pairs at 5.01 Å and in half at 5.17 Å. The spins form (001) layers 4.2 Å apart, two up and two down. DFT often gives a metal weak moments that the real one lacks, so this one's may not be real.", "This is the lowest state found from ten collinear starts. The list's distances and energies, per Co, are from rougher runs with fewer k-points, on the structure relaxed from parallel spins. With the two compared states relaxed and with the full k-points, this state lies 2.7 meV per Co below parallel spins. The list leaves out further states, from +4.9 up."]}}